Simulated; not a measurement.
{"formula": "NiCO3", "space_group": "R-3c", "property": "shifts of the vibrations at Γ with pressure", "method": {"name": "harmonic modes at Γ, from force constants by displacements in r²SCAN+U, in cells with 2% less and more volume, with the shape and atoms relaxed, in the same magnetic order", "program": "The DFT code, with our own scripts for the modes and their slopes", "known_error": "We haven't tested a magnet's slopes against measurement, but in 14 insulators without moments, half of 62 measured slopes, all under 10 cm⁻¹ per GPa, were met within 0.4."}, "notes": ["A Grüneisen parameter is −d ln ν/d ln V, and a slope is that times the frequency over the bulk modulus, both at zero pressure and 0 K.", "Polar modes are taken at their transverse frequencies.", "In our tests, two codes' Grüneisen parameters differed by up to 0.15 for lines above 170 cm⁻¹, and mostly by up to 0.4 for those from 90 to 150, and none under 90 was compared.", "The remaining notes are on the crystal's structure and ground state.", "In our tests on oxides of divalent Mn or Ni, the gap in r²SCAN with a U was mostly too narrow, by up to 1.8 eV.", "r²SCAN+U can choose the wrong magnetic order, or give one to a crystal that really has none."], "caution": "The crystal's structure or ground state is in some doubt; see the notes after the results.", "structure": {"cell": {"a": 4.607, "c": 14.694}, "sites": [["Ni", "6b", 0, 0, 0], ["C", "6a", 0, 0, 0.25], ["O", "18e", 0.2787, 0, 0.25]], "relaxed_in": "r²SCAN+U (U = 2.4 eV on Ni)", "starting_structure": "a measured one from the Crystallography Open Database"}, "values": {"highest_mode_slope_cm-1_per_GPa": 4.5, "highest_mode_gruneisen_parameter": 0.43, "least_gruneisen_parameter_of_modes_from_50_cm-1": -0.04, "modes": [{"frequency_cm-1": 218, "symmetry": "A2u", "allowed_in": "infrared", "gruneisen_parameter": 0.8, "slope_cm-1_per_GPa": 1.2, "kinetic_energy_and_motion": "O 55%, Ni 38%"}, {"frequency_cm-1": 229, "symmetry": "Eu", "allowed_in": "infrared", "gruneisen_parameter": 1.58, "slope_cm-1_per_GPa": 2.6, "kinetic_energy_and_motion": "Ni 94%"}, {"frequency_cm-1": 237, "symmetry": "Eg", "allowed_in": "Raman", "gruneisen_parameter": 1.99, "slope_cm-1_per_GPa": 3.4, "kinetic_energy_and_motion": "O 83%, C 17%; shifts CO₃ groups"}, {"frequency_cm-1": 241, "symmetry": "Eu", "allowed_in": "infrared", "gruneisen_parameter": 0.98, "slope_cm-1_per_GPa": 1.7, "kinetic_energy_and_motion": "O 79%, Ni 20%; turns CO₃ groups"}, {"frequency_cm-1": 253, "symmetry": "A1u", "allowed_in": "neither Raman nor infrared", "gruneisen_parameter": 1.35, "slope_cm-1_per_GPa": 2.5, "kinetic_energy_and_motion": "Ni 100%"}, {"frequency_cm-1": 327, "symmetry": "A2g", "allowed_in": "neither Raman nor infrared", "gruneisen_parameter": 1.42, "slope_cm-1_per_GPa": 3.3, "kinetic_energy_and_motion": "O 90%; shifts CO₃ groups"}, {"frequency_cm-1": 345, "symmetry": "Eg", "allowed_in": "Raman", "gruneisen_parameter": 1.81, "slope_cm-1_per_GPa": 4.5, "kinetic_energy_and_motion": "O 98%; turns CO₃ groups"}, {"frequency_cm-1": 348, "symmetry": "Eu", "allowed_in": "infrared", "gruneisen_parameter": 2.39, "slope_cm-1_per_GPa": 6.0, "kinetic_energy_and_motion": "O 56%, Ni 36%; stretches Ni–O"}, {"frequency_cm-1": 388, "symmetry": "A2u", "allowed_in": "infrared", "gruneisen_parameter": 2.23, "slope_cm-1_per_GPa": 6.2, "kinetic_energy_and_motion": "O 81%; turns CO₃ groups"}, {"frequency_cm-1": 423, "symmetry": "A2g", "allowed_in": "neither Raman nor infrared", "gruneisen_parameter": 1.8, "slope_cm-1_per_GPa": 5.5, "kinetic_energy_and_motion": "O 84%, C 16%; turns CO₃ groups"}, {"frequency_cm-1": 738, "symmetry": "Eg", "allowed_in": "Raman", "gruneisen_parameter": 0.4, "slope_cm-1_per_GPa": 2.1, "kinetic_energy_and_motion": "O 93%; bends CO₃ groups"}, {"frequency_cm-1": 751, "symmetry": "Eu", "allowed_in": "infrared", "gruneisen_parameter": 0.47, "slope_cm-1_per_GPa": 2.5, "kinetic_energy_and_motion": "O 92%; bends CO₃ groups"}, {"frequency_cm-1": 851, "symmetry": "A2u", "allowed_in": "infrared", "gruneisen_parameter": -0.04, "slope_cm-1_per_GPa": -0.2, "kinetic_energy_and_motion": "C 77%, O 23%; bends CO₃ groups"}, {"frequency_cm-1": 857, "symmetry": "A2g", "allowed_in": "neither Raman nor infrared", "gruneisen_parameter": -0.03, "slope_cm-1_per_GPa": -0.2, "kinetic_energy_and_motion": "C 74%, O 26%; bends CO₃ groups"}, {"frequency_cm-1": 1099, "symmetry": "A1g", "allowed_in": "Raman", "gruneisen_parameter": 0.36, "slope_cm-1_per_GPa": 2.8, "kinetic_energy_and_motion": "O 100%; stretches C–O symmetrically"}, {"frequency_cm-1": 1103, "symmetry": "A1u", "allowed_in": "neither Raman nor infrared", "gruneisen_parameter": 0.37, "slope_cm-1_per_GPa": 2.9, "kinetic_energy_and_motion": "O 100%; stretches C–O symmetrically"}, {"frequency_cm-1": 1414, "symmetry": "Eu", "allowed_in": "infrared", "gruneisen_parameter": 0.41, "slope_cm-1_per_GPa": 4.2, "kinetic_energy_and_motion": "C 73%, O 27%; stretches C–O antisymmetrically"}, {"frequency_cm-1": 1441, "symmetry": "Eg", "allowed_in": "Raman", "gruneisen_parameter": 0.43, "slope_cm-1_per_GPa": 4.5, "kinetic_energy_and_motion": "C 75%, O 25%; stretches C–O antisymmetrically"}], "bulk_modulus_GPa": 139, "percent_change_of_axes_for_1_percent_of_volume": {"a": 0.22, "c": 0.57}}, "measured": ["Measured: bulk modulus 131 GPa.", "Measured: bulk modulus 131 GPa (calcite structure, powder, 300 K, high-pressure energy-dispersive XRD)."], "ground_state": {"method": "r²SCAN+U", "program": "dft", "energy_above_hull_meV_per_atom": 0, "magnetic_order": "antiferromagnetic"}, "notes_on_the_results": {"notes": ["A separate calculation of its harmonic spectrum, by frozen waves, found no imaginary mode at its own wavevectors.", "The remaining notes are on the crystal's structure and ground state.", "In rougher runs, whose k-points may differ, another magnetic order lies only 1.8 meV per Ni above the one that is given, and has a gap in r²SCAN+U that is about 0.4 eV narrower."]}, "run_times": {"this_property": ["r²SCAN+U relaxation in a fixed cell, 5 runs (10 atoms, 448 k-points, spin-polarised): from 7 s (2 steps) to 12 s (3 steps) on 16 vCPUs (AMD EPYC), summing to 52 s.", "r²SCAN+U finite-difference Γ-point phonons with their ground state, 3 runs (10 atoms, 100 k-points, spin-polarised): 43 to 44 s each on 16 vCPUs (AMD EPYC), summing to 2.2 min.", "Together these used 49 vCPU-minutes."]}}